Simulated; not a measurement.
{"formula": "Ti4GaAs", "space_group": "P4/mcc", "property": "electric field gradients and quadrupole couplings", "method": {"name": "r²SCAN", "program": "dft", "known_error": "In our tests on 74 crystals, 83 quadrupole couplings of various elements lay typically 10% from the measured ones, and within 25% four times in five, though small ones can be far off."}, "notes": ["The gradients are for atoms at rest. Vzz is the tensor's principal value of largest size. A coupling is the size of eQVzz/h, for the isotope's tabulated quadrupole moment Q (Stone, IAEA, INDC(NDS)-0833, 2021)."], "caution": "Some of these results are doubtful; see the notes after them.", "structure": {"cell": {"a": 6.161, "c": 5.108}, "sites": [["Ti", "8m", 0.1531, 0.3501, 0], ["Ga", "2a", 0, 0, 0.25], ["As", "2c", 0.5, 0.5, 0.25]], "relaxed_in": "r²SCAN", "starting_structure": "a guess, made by putting other elements into a structure that a learned potential had relaxed, and scaling its cell"}, "values": {"sites": {"Ti": {"Vzz_1e21_V_per_m2": 1.31, "asymmetry": 0.03, "isotope": "49Ti", "quadrupole_coupling_size_MHz": 7.84, "highest_NQR_line_MHz": 1.68}, "Ga": {"Vzz_1e21_V_per_m2": 5.63, "asymmetry": 0.0, "isotope": "69Ga", "quadrupole_coupling_size_MHz": 23.3, "highest_NQR_line_MHz": 11.6}, "As": {"Vzz_1e21_V_per_m2": 19.0, "asymmetry": 0.0, "Vzz_axis": "along c (towards a neighbouring As)", "isotope": "75As", "quadrupole_coupling_size_MHz": 143, "highest_NQR_line_MHz": 71.4}}}, "ground_state": {"method": "r²SCAN", "program": "dft", "energy_above_hull_meV_per_atom": 100, "magnetic_order": "none"}, "notes_on_the_results": {"notes": ["By Löwdin's projections, As's p orbital along the axis of Vzz holds 1.05 electrons, and the two across it 1.39 each on average. These counts move charge from anions to cations, so they compare only between sites with like neighbours, and to about 0.03 electron. In our tests such counts followed large changes of a gradient, but not always those of about 10%.", "At Ti and Ga, a coarser mesh of k-points may change the gradient by up to a quarter, or by 0.04 × 10²¹ V/m² where it is small."]}, "run_times": {"this_property": ["r²SCAN single point with electric field gradients (12 atoms, 1,008 k-points): 16 s on 16 vCPUs (Intel Xeon).", "r²SCAN single point with electric field gradients (12 atoms, 432 k-points): 34 s on 4 vCPUs (Intel Xeon).", "r²SCAN single point (12 atoms, 432 k-points): 50 s on 4 vCPUs (Intel Xeon).", "Together these used 9.9 vCPU-minutes."]}}